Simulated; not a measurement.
{"formula": "Cs2OsBrCl5", "space_group": "I4mm", "property": "relaxed structure and formation energy", "method": {"name": "r²SCAN+rVV10", "program": "dft"}, "notes": ["A learned potential took the relaxation's first steps, and DFT finished it. No distortion of lower symmetry was looked for, except any that an order of spins or orbitals brings, so the crystal may be unstable against one.", "The values with spin–orbit coupling rest on a further run, with no atom moved and the spins started along c. All the others leave it out.", "The hull is built from a list of measured and predicted phases of these elements, in the same method. Most of those were relaxed by a learned potential and then loosely by DFT, which in a few left the potential's cell as it was.", "In our tests the cohesive energies of 22 transition metals missed by 0.4 eV per atom on average, and a compound carries its elements' errors in proportion.", "A label such as Cl1 counts that element's sites, in the structure's order.", "The formation energy is relative to bcc Cs, hcp Os, solid Br₂ and Cl₂ molecules.", "Our list of phases has no other structure of this formula, so none was compared.", "Its gap is called direct or indirect in the zone of the magnetic cell, which is twice as large as the crystal's primitive cell and folds its bands.", "Without a U, the gap in r²SCAN+rVV10 of a compound with moments on an open d shell can be several times too narrow.", "The magnetic orders were compared without spin–orbit coupling, which is strong on Os, and can change which is lowest.", "r²SCAN+rVV10 can choose the wrong magnetic order, or give one to a crystal that really has none."], "caution": "Some of these results are doubtful; see the notes after them.", "structure": {"cell": {"a": 7.235, "c": 10.18}, "sites": [["Cs", "4b", 0, 0.5, 0], ["Os", "2a", 0, 0, 0.2498], ["Br", "2a", 0, 0, 0.004], ["Cl", "2a", 0, 0, 0.4822], ["Cl", "8c", 0.2288, 0.2288, 0.25]], "relaxed_in": "r²SCAN+rVV10", "before_relaxation": {"source": "a calculated one from the Alexandria database", "space_group": "I4mm", "cell": {"a": 7.556, "c": 10.526}, "sites": [["Cs", "4b", 0, 0.5, 0], ["Os", "2a", 0, 0, 0.2498], ["Br", "2a", 0, 0, 0.0112], ["Cl", "2a", 0, 0, 0.4745], ["Cl", "8c", 0.2205, 0.2205, 0.2501]]}}, "values": {"formation_energy_eV_per_atom": -1.484, "energy_above_hull_meV_per_atom": 2, "cohesive_energy_eV_per_atom": 3.51, "band_gap_eV": 0.33, "gap_is_direct": true, "least_direct_gap_eV": 0.33, "density_g_per_cm3": 4.45, "volume_Å3_per_atom": 29.6, "magnetic_order": "antiferromagnetic", "kind_of_order_is_decided_in_this_method": false, "net_moment_μB_per_formula_unit": 0.0, "formation_energy_with_spin_orbit_eV_per_atom": -1.494, "band_gap_with_spin_orbit_eV": 0.41, "dimensions_of_bonding": 3, "is_polar": true, "nearest_neighbours_Å": {"Os–Cl": 2.34, "Os–Br": 2.5, "Cs–Cl": 3.61}, "neighbours": {"Cs": "10 Cl (8 at 3.61 and 2 at 3.62 Å) and 2 Br at 3.62 Å [CsCl₁₀Br₂ cuboctahedron]", "Os": "5 Cl (4 at 2.34 and 1 at 2.37 Å) and 1 Br at 2.50 Å [OsCl₅Br octahedron]", "Br": "1 Os at 2.50 Å and 4 Cs at 3.62 Å", "Cl1": "1 Os at 2.37 Å and 4 Cs at 3.62 Å", "Cl2": "1 Os at 2.34 Å and 4 Cs at 3.61 Å"}, "lowest_mixture_of_other_formulas": [{"formula": "Cs2OsCl6", "space_group": "I4/mmm", "share_of_atoms": 0.833, "formation_energy_eV_per_atom": -1.555, "structure_is_by_analogy": true}, {"formula": "Cs2OsBr6", "space_group": "I4/mmm", "share_of_atoms": 0.167, "formation_energy_eV_per_atom": -1.138, "structure_is_by_analogy": true}], "energy_above_that_mixture_meV_per_atom": 2}, "notes_on_the_results": {"notes": ["The magnetic order is undecided, since the lowest states are too close to rank with confidence.", "Spin–orbit coupling changes the gap by at most a third, and on average narrows the direct gaps by under a third of the least one, so the bands are taken not to be inverted by it.", "By the formula's charges, its Os has four 5d electrons, and in an octahedron spin–orbit coupling usually leaves such an ion with no moment (J = 0). So the real crystal may well have no moments on Os, and no order of them. In our tests K₂OsBr₆ and Ba₂YIrO₆ kept their moments even with the coupling, though both are really non-magnetic (Warzanowski et al., doi:10.1103/PhysRevB.108.125120, 2023; and Hammerath et al., arXiv:1707.06027, 2017)."], "on_the_method": {"known_error": "On compounds with a large volume per atom in our tests, it missed measured formation enthalpies by 0.06 eV per atom and volumes by 1.7% on average. Its competing phases and elements may have used any of our builds. Put on one zero, their energies agreed within 0.13 meV per atom in nine of ten, but about one magnetic run in fifty ended in another state."}}, "run_times": {"relaxation_and_ground_state": ["The learned potential PET-MAD, first guess at the structure, which DFT may not use (9 atoms): 15 s on 4 vCPUs (AMD EPYC).", "r²SCAN+rVV10 single point, 4 runs (spin-polarised): from 31 s (9 atoms, 4×4×4 k-mesh, light settings) to 89 s (9 atoms, 45 k-points) on 4 vCPUs (Intel Xeon), summing to 3.5 min.", "r²SCAN+rVV10 single point (9 atoms, 7×7×7 k-mesh, spin-polarised): 37 s on 16 vCPUs (Intel Xeon).", "r²SCAN+rVV10 relaxation (9 atoms, 5×5×5 k-mesh, spin-polarised, 7 steps): 1.8 min on 16 vCPUs (Intel Xeon).", "r²SCAN+rVV10 single point, 3 runs (9 atoms, 75 k-points, light settings): from 13 s to 30 s (spin-polarised) on 4 vCPUs (Intel Xeon), summing to 65 s.", "r²SCAN+rVV10 single point, 6 runs (18 atoms, spin-polarised): from 12 s (32 k-points, light settings) to 50 s (108 k-points) on 16 vCPUs, summing to 2.5 min.", "r²SCAN+rVV10 relaxation, 4 runs (spin-polarised): from 12 s (18 atoms, 32 k-points, 5 steps) to 28 s (18 atoms, 32 k-points, 4 steps) on 16 vCPUs, summing to 83 s.", "r²SCAN+rVV10 single point with band energies, 3 runs (18 atoms, spin-polarised): from 24 s (24 k-points, bands at 10 k-points) to 80 s (108 k-points, bands at 10 k-points) on 16 vCPUs, summing to 2.4 min.", "r²SCAN+rVV10+SOC single point with band energies, 2 runs (18 atoms, 24 k-points): 1.7 min (with a search for the band edges over many further k-points) and 1.9 min (bands at 10 k-points) on 16 vCPUs.", "Together these used 3.6 vCPU-hours."]}}